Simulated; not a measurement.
{"formula": "HfZr2TaN4", "space_group": "P2/m", "property": "plasma frequency and Fermi velocity", "method": {"name": "r²SCAN", "program": "The DFT code and BoltzTraP2 26.3.1", "known_error": "In our tests on 28 metals, its plasma frequencies missed the measured ones by 13% in the median and were mostly too high, most of all in the magnets Fe and FeSn, at 1.7 and 2.6 times the measured."}, "notes": ["BoltzTraP2 interpolated the bands from 4631 irreducible k-points. The sums over the Fermi surface are at 300 K, without spin–orbit coupling. The plasma frequency is Drude's, unscreened. All electrons are taken to have one mean free path λ, which isn't calculated. Correlations that make electrons heavier are left out."], "structure": {"cell": {"a": 5.531, "b": 3.194, "c": 5.541, "beta": 109.42}, "sites": [["Hf", "1a", 0, 0, 0], ["Zr", "1f", 0, 0.5, 0.5], ["Zr", "1g", 0.5, 0, 0.5], ["Ta", "1e", 0.5, 0.5, 0], ["N", "2m", 0.2557, 0, 0.7626], ["N", "2n", 0.2473, 0.5, 0.2385]], "relaxed_in": "r²SCAN", "starting_structure": "a calculated one from the Alexandria database"}, "values": {"plasma_frequency_eV": 8.25, "rms_fermi_velocity_1e5_m_per_s": 9.31, "resistivity_times_mean_free_path_1e-16_ohm_m2": 6.97, "lowest_plasma_frequency_eV": 7.66, "highest_plasma_frequency_eV": 8.55, "resistivity_times_mean_free_path_along_best_axis_1e-16_ohm_m2": 6.57, "resistivity_times_mean_free_path_along_worst_axis_1e-16_ohm_m2": 7.92}, "ground_state": {"method": "r²SCAN", "program": "dft", "energy_above_hull_meV_per_atom": 115, "magnetic_order": "none"}, "notes_on_the_results": {"notes": ["The plasma frequency is 8.55 eV at 2° from c, 8.50 along b and 7.66 at 2° from the normal to the bc plane, with a root mean square of 8.25. On their own k-mesh, these sums have 0.35 states per eV and atom at the Fermi level.", "The resistivity times λ is 6.57 × 10⁻¹⁶ Ω m² along b, 6.60 at 4° from c and 7.92 at 4° from the normal to the bc plane, with a harmonic mean of 6.97."]}, "run_times": {"this_property": ["r²SCAN single point with band energies, 9 runs (8 atoms, 432 k-points): from 6 s (bands at 225 k-points) to 51 s (bands at 1,544 k-points) on 16 vCPUs, summing to 2.4 min.", "BoltzTraP2, band interpolation and Boltzmann transport, 3 runs (8 atoms, 5 bands): from 10 s (225 irreducible k-points) to 19 s (1,616 irreducible k-points) on 4 vCPUs (Intel Xeon), summing to 40 s.", "BoltzTraP2, band interpolation and Boltzmann transport (8 atoms, 5 bands, 4,631 irreducible k-points): 59 s on 32 vCPUs (Intel Xeon).", "Together these used 72 vCPU-minutes."]}}